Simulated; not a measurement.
{"material": "amorphous Sb₅₀Ge₁₉Se₃₁", "family": "infrared chalcogenide glasses", "design": {"base": "Sb", "second": "Ge", "second_percent": 19, "third": "Se", "third_percent": 31, "fourth": null, "fourth_percent": 0}, "nominal_atomic_percent": {"Ge": 19.0, "Sb": 50.0, "Se": 31.0}, "method": "One cell of this glass, which learned potentials quenched from the melt and DFT then relaxed. One cell's values scatter about the glass's. The melts were cooled under a load, which was chosen to bring six trial glasses near their measured densities. So fast a quench leaves more disorder than a real glass has, and the composition may really crystallise or unmix. The cells were relaxed in r²SCAN+rVV10 at one k-point, without spin, first by VASP and then more tightly by our DFT code, which moved this cell's atoms by up to 0.03 Å. The density, the neighbours, the spectrum and HSE06's levels are our DFT code's, of the cells as it left them. The moduli, the formation energy and any dielectric constant are VASP's, of the cells as VASP had left them. A cell counts as relaxed if no force is over 0.15 eV/Å. A learned potential proposes how the ions follow a strain or a field, and directions in which it slides are pinned. That can leave one cell's modulus a fifth too high. The moduli are Voigt's averages, an upper bound. Neighbours are counted within 0.4 Å of the sum of their covalent radii but not across four-membered rings, and their means are over the atoms. The mean bond length averages each kind of bond's median. The formation energy is from the elements' crystals and molecules, whose runs had their own cutoff and k-meshes, with no correction. The electrons' responses are plain r²SCAN's. The spectrum is our DFT code's, of independent electrons on a 2×2×2 mesh, with the empty bands raised by HSE06's shift. Tauc's line is fitted where α is 100,000 to 400,000 per cm. The index is at 1550 nm, from that spectrum alone. The index leaves out the defects' absorption, below the Tauc gap or under 0.25 eV in r²SCAN. A nearly gapless cell's index can be a fifth from the others'. In plain r²SCAN this cell's gap is 0.29 eV at Γ, but 0.01 eV on the spectrum's mesh, so a gap at Γ overstates its band gap.", "check_against_measurements": {"summary": "Against measurements on chalcogenide films and glasses, this method's mean error, and its root-mean-square error in a change, were: density 3% low and 4% (32 cases, and 1 with no value); Young's modulus 14% low and 20% (32 cases); index 7% high and 11% (18 cases); dielectric constant κ 4% high and 24% (8 cases, and 2 with no value); Tauc gap 22% low and 29% (27 cases). Over amorphous materials of all sorts, they were 1% high and 2% for 50 bond lengths, and 1% high and 13% for 53 coordination numbers. Between like materials the Tauc gap did no better than predicting no change. There were too few cases to judge dielectric constant κ. No formation energy or thermal conductivity was compared. The check didn't have our DFT code's relaxation, spectra and levels, so the errors with those are untested.", "properties": {"density": {"bar": "met", "least_change_taken_as_resolved": "10%"}, "Young's modulus": {"bar": "missed, with an error in a change of 20%, against a bar of 13% and 44% for predicting no change", "least_change_taken_as_resolved": "22%"}, "refractive index": {"bar": "missed, with an error in a change of 11%, against a bar of 3.5% and 22% for predicting no change", "least_change_taken_as_resolved": "13%"}, "mean bond length": {"bar": "missed, with an error in a change of 2.7% among films, against a bar of 2% and 22% for predicting no change", "least_change_taken_as_resolved": "4%"}, "mean coordination number": {"bar": "missed, with an error in a change of 13% (15% among films), against a bar of 10% and 69% for predicting no change", "least_change_taken_as_resolved": "17%"}}, "failed": {"Tauc gap, between like materials": "an error in a change of 29%, against a bar of 9% and 24% for predicting no change"}}, "atoms_in_the_cell": {"Ge": 19, "Sb": 50, "Se": 31}, "density_g_per_cm3": 5.576, "youngs_modulus_gpa": null, "mean_coordination": 3.02, "mean_bond_length_angstrom": 2.693, "formation_energy_ev_per_atom": -0.013, "refractive_index": 4.956, "bulk_modulus_gpa": null, "shear_modulus_gpa": null, "hse06_gap_between_levels_at_gamma_ev": 0.403, "failures": ["It gave no response to a field. As VASP had left it, its gap in r²SCAN is under 0.25 eV, which is too narrow for a finite field."], "structure_from_the_learned_potential": {"cubic_cell_side_angstrom": 14.295, "positions_angstrom": {"Ge": [[1.624, 3.279, 5.37], [6.149, 0.276, 2.536], [9.506, 9.542, 2.784], [14.078, 2.152, 9.239], [7.124, 1.516, 12.877], [1.407, 14.208, 7.289], [11.284, 4.607, 8.331], [1.974, 6.209, 2.006], [12.063, 9.32, 5.529], [6.491, 0.419, 4.987], [0.136, 7.738, 13.79], [1.867, 13.429, 1.825], [4.476, 4.034, 11.145], [3.387, 7.017, 4.069], [3.961, 3.152, 4.432], [0.439, 4.527, 3.484], [9.924, 3.264, 6.75], [2.462, 0.285, 10.827], [7.273, 1.869, 1.007]], "Sb": [[7.85, 2.687, 9.163], [7.514, 9.618, 8.909], [12.553, 0.945, 3.174], [4.252, 7.054, 14.15], [8.597, 10.41, 11.493], [8.565, 3.494, 11.826], [9.897, 6.156, 10.104], [3.642, 1.121, 2.505], [5.507, 5.311, 3.759], [4.271, 6.626, 8.201], [13.207, 3.681, 13.863], [7.179, 8.602, 5.481], [12.413, 2.672, 5.589], [14.063, 10.769, 7.771], [3.127, 2.759, 0.231], [1.309, 3.949, 7.983], [2.542, 5.802, 10.422], [6.732, 14.244, 9.422], [6.257, 5.209, 12.769], [9.153, 5.22, 5.055], [13.475, 5.78, 7.315], [13.872, 7.29, 9.72], [4.345, 9.223, 5.346], [8.522, 12.675, 7.773], [9.318, 13.147, 0.975], [14.222, 12.875, 3.553], [10.546, 0.1, 11.104], [7.952, 13.494, 11.94], [8.297, 7.776, 12.737], [5.632, 3.981, 1.0], [7.748, 7.511, 2.778], [6.496, 7.335, 10.455], [5.725, 10.63, 12.125], [11.922, 5.799, 1.218], [3.907, 8.249, 11.532], [11.224, 8.623, 9.295], [12.345, 5.574, 11.577], [2.809, 11.101, 0.825], [4.824, 12.723, 13.91], [9.726, 2.694, 1.767], [8.999, 0.561, 5.827], [5.195, 11.264, 9.302], [6.389, 11.992, 1.947], [10.24, 13.215, 3.729], [4.439, 1.59, 12.255], [0.708, 11.84, 13.263], [6.432, 8.794, 0.442], [4.18, 11.757, 3.932], [3.251, 9.325, 8.249], [12.119, 13.885, 0.351]], "Se": [[0.606, 1.667, 11.426], [1.047, 5.581, 13.436], [11.987, 3.032, 10.026], [11.945, 12.599, 12.349], [13.193, 11.602, 1.506], [5.465, 3.698, 9.011], [0.772, 9.24, 12.139], [9.773, 10.598, 0.641], [10.695, 12.64, 9.168], [8.816, 11.072, 4.474], [11.729, 8.749, 3.281], [2.187, 12.259, 10.978], [3.147, 0.842, 8.606], [5.254, 2.099, 6.133], [0.58, 8.226, 1.762], [9.465, 5.108, 0.71], [1.035, 0.183, 14.143], [10.666, 7.906, 6.85], [6.901, 6.033, 6.296], [1.561, 0.818, 5.126], [12.378, 4.826, 4.094], [11.982, 11.557, 6.297], [2.518, 6.184, 6.178], [13.513, 0.064, 8.181], [12.016, 7.602, 13.424], [0.06, 8.887, 6.006], [0.175, 2.593, 2.033], [11.001, 1.979, 13.612], [5.579, 12.691, 5.948], [1.852, 11.972, 6.749], [8.012, 3.27, 3.847]]}}, "structure_relaxed_by_dft": {"cubic_cell_side_angstrom": 14.347, "positions_angstrom": {"Ge": [[1.564, 3.188, 5.384], [6.183, 0.297, 2.478], [9.465, 9.51, 2.727], [13.964, 2.18, 9.179], [7.283, 1.597, 12.841], [1.403, 14.222, 7.357], [11.229, 4.851, 8.292], [2.163, 6.405, 2.273], [12.07, 9.397, 5.498], [6.483, 0.379, 4.93], [0.261, 7.765, 14.005], [1.771, 13.634, 1.799], [4.601, 3.836, 10.988], [3.47, 7.22, 4.299], [3.919, 3.158, 4.407], [0.459, 4.566, 3.509], [9.89, 3.368, 6.825], [2.272, 0.373, 10.995], [7.538, 1.719, 0.904]], "Sb": [[8.039, 2.732, 9.148], [7.439, 9.754, 9.007], [12.45, 0.776, 3.244], [4.214, 6.759, 0.124], [8.443, 10.469, 11.657], [8.826, 3.548, 11.856], [10.111, 6.378, 10.263], [3.696, 1.243, 2.376], [5.451, 5.435, 3.894], [4.109, 6.977, 8.229], [13.468, 3.63, 14.04], [7.263, 8.656, 5.327], [12.446, 2.541, 5.555], [13.958, 10.942, 7.769], [3.465, 2.952, 0.109], [1.282, 3.907, 7.985], [2.66, 5.652, 10.407], [6.854, 0.07, 9.347], [6.429, 5.056, 12.56], [9.037, 5.176, 5.03], [13.544, 5.804, 7.317], [14.015, 7.306, 9.68], [4.494, 9.408, 5.404], [8.499, 12.714, 7.691], [9.305, 13.202, 0.932], [14.251, 12.89, 3.609], [10.683, 0.009, 10.996], [8.05, 13.612, 11.833], [8.208, 7.803, 12.95], [6.016, 4.023, 0.889], [7.749, 7.417, 2.713], [6.6, 7.331, 10.497], [5.573, 10.665, 12.225], [12.09, 5.767, 1.216], [3.937, 8.009, 11.678], [11.485, 8.799, 9.299], [12.569, 5.601, 11.587], [2.765, 11.317, 0.848], [4.814, 12.847, 13.926], [9.925, 2.682, 1.789], [9.009, 0.588, 5.731], [5.068, 11.342, 9.452], [6.382, 12.035, 1.896], [10.252, 13.285, 3.713], [4.52, 1.425, 12.227], [0.664, 11.864, 13.274], [6.249, 8.716, 0.586], [4.186, 11.777, 3.831], [2.952, 9.402, 9.305], [12.14, 13.881, 0.339]], "Se": [[0.318, 1.71, 11.39], [1.134, 5.632, 13.572], [11.901, 3.159, 9.931], [12.057, 12.61, 12.367], [13.197, 11.602, 1.62], [5.681, 3.813, 8.891], [1.027, 9.206, 12.333], [9.856, 10.637, 0.639], [10.635, 12.516, 9.165], [8.572, 10.88, 4.446], [11.633, 8.606, 3.325], [1.982, 12.332, 11.012], [3.031, 0.881, 8.733], [5.181, 2.022, 6.083], [0.678, 8.296, 1.947], [9.644, 5.099, 0.744], [0.856, 0.202, 14.145], [10.688, 8.062, 6.932], [6.725, 5.76, 6.181], [1.6, 0.75, 5.165], [12.328, 4.667, 4.081], [11.996, 11.693, 6.12], [2.381, 6.399, 6.339], [13.49, 0.052, 8.109], [12.211, 7.608, 13.548], [0.007, 9.027, 6.028], [0.372, 2.757, 1.937], [11.221, 1.991, 13.707], [5.629, 12.677, 5.869], [1.859, 11.969, 6.87], [8.033, 3.176, 3.776]]}}, "structure_as_vasp_had_left_it": {"cubic_cell_side_angstrom": 14.353, "positions_angstrom": {"Ge": [[1.548, 3.185, 5.386], [6.187, 0.291, 2.477], [9.481, 9.504, 2.721], [13.968, 2.188, 9.188], [7.283, 1.605, 12.841], [1.397, 14.228, 7.362], [11.229, 4.861, 8.296], [2.172, 6.415, 2.278], [12.073, 9.402, 5.51], [6.484, 0.382, 4.931], [0.26, 7.771, 14.018], [1.772, 13.635, 1.805], [4.597, 3.831, 10.989], [3.481, 7.228, 4.301], [3.911, 3.158, 4.409], [0.451, 4.574, 3.507], [9.894, 3.36, 6.834], [2.262, 0.37, 11.006], [7.559, 1.703, 0.902]], "Sb": [[8.042, 2.728, 9.146], [7.439, 9.772, 8.993], [12.459, 0.774, 3.238], [4.213, 6.764, 0.154], [8.463, 10.479, 11.648], [8.846, 3.557, 11.852], [10.103, 6.387, 10.277], [3.697, 1.241, 2.375], [5.459, 5.434, 3.888], [4.106, 6.985, 8.235], [13.474, 3.643, 14.035], [7.28, 8.652, 5.338], [12.462, 2.54, 5.555], [13.942, 10.966, 7.788], [3.464, 2.965, 0.11], [1.289, 3.914, 7.993], [2.648, 5.652, 10.412], [6.854, 0.058, 9.352], [6.442, 5.063, 12.542], [9.052, 5.177, 5.029], [13.55, 5.812, 7.311], [14.028, 7.314, 9.684], [4.505, 9.412, 5.425], [8.502, 12.709, 7.685], [9.294, 13.206, 0.912], [14.258, 12.885, 3.618], [10.697, 0.005, 10.986], [8.062, 13.612, 11.847], [8.226, 7.81, 12.951], [6.031, 4.032, 0.881], [7.762, 7.406, 2.716], [6.604, 7.339, 10.496], [5.581, 10.665, 12.226], [12.093, 5.78, 1.223], [3.932, 8.014, 11.688], [11.493, 8.818, 9.315], [12.573, 5.605, 11.595], [2.769, 11.315, 0.852], [4.82, 12.854, 13.93], [9.947, 2.684, 1.782], [9.016, 0.602, 5.731], [5.056, 11.354, 9.454], [6.399, 12.027, 1.892], [10.245, 13.292, 3.701], [4.513, 1.416, 12.237], [0.653, 11.861, 13.284], [6.262, 8.724, 0.594], [4.192, 11.773, 3.831], [2.931, 9.407, 9.316], [12.146, 13.886, 0.338]], "Se": [[0.303, 1.703, 11.404], [1.139, 5.634, 13.585], [11.903, 3.173, 9.945], [12.072, 12.609, 12.369], [13.207, 11.6, 1.618], [5.676, 3.81, 8.889], [1.029, 9.207, 12.34], [9.877, 10.634, 0.634], [10.636, 12.498, 9.173], [8.581, 10.882, 4.437], [11.65, 8.6, 3.335], [1.968, 12.335, 11.013], [3.023, 0.889, 8.742], [5.178, 2.023, 6.088], [0.686, 8.309, 1.953], [9.647, 5.103, 0.729], [0.841, 0.193, 14.155], [10.682, 8.077, 6.948], [6.734, 5.766, 6.183], [1.601, 0.744, 5.166], [12.312, 4.666, 4.078], [11.994, 11.706, 6.111], [2.381, 6.398, 6.337], [13.483, 0.064, 8.106], [12.218, 7.623, 13.558], [0.004, 9.037, 6.058], [0.364, 2.758, 1.934], [11.229, 1.983, 13.703], [5.639, 12.68, 5.874], [1.851, 11.973, 6.882], [8.051, 3.168, 3.776]]}}, "notes_on_the_results": {"why_null": "Values of youngs_modulus_gpa, bulk_modulus_gpa and shear_modulus_gpa that aren't known to be sound are left out."}, "run_times": ["melt and quench on a learned NEP in LAMMPS, and an anneal on PET-MAD-S 1.6, 6 runs (100 atoms): 814 to 1,138 s each on 4 vCPUs (AMD EPYC, Intel Xeon).", "r²SCAN+rVV10 relaxation in our DFT code, 6 runs (100 atoms): 107 to 404 s each on 8 vCPUs (AMD EPYC, Intel Xeon).", "r²SCAN optical spectrum and HSE06 levels in our DFT code, 6 runs (100 atoms): 123 to 254 s each on 16 vCPUs (AMD EPYC, Intel Xeon)."]}